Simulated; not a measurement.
{"formula": "BaPtIn5", "space_group": "P4/mmm", "property": "electric field gradients and quadrupole couplings", "method": {"name": "r²SCAN", "program": "dft", "known_error": "In our tests on 74 crystals, 83 quadrupole couplings of various elements lay typically 10% from the measured ones, and within 25% four times in five, though small ones can be far off."}, "notes": ["Spin–orbit coupling is left out, which can move the gradients at and beside Pt and In. In our tests it moved some heavy elements' by next to nothing, and Bi's in Bi₂Se₃ by over half."], "caution": "Some of these results are doubtful; see the notes after them.", "structure": {"cell": {"a": 4.852, "c": 7.828}, "sites": [["Ba", "1a", 0, 0, 0], ["Pt", "1b", 0, 0, 0.5], ["In", "1c", 0.5, 0.5, 0], ["In", "4i", 0, 0.5, 0.3102]], "relaxed_in": "r²SCAN", "starting_structure": "a calculated one from the Alexandria database"}, "values": {"sites": null}, "ground_state": {"method": "r²SCAN", "program": "dft", "energy_above_hull_meV_per_atom": 106, "magnetic_order": "none"}, "notes_on_the_results": {"notes": ["The gradients are for atoms at rest. Vzz is the tensor's principal value of largest size, in 10²¹ V/m², and η its asymmetry. A site's number counts its element's sites in the structure's order. None is given as a value, since a gradient at Pt didn't settle.", "The gradient at Pt didn't settle, since its Vzz of about −0.67 changes by 0.26 on a coarser mesh of k-points.", "Vzz at other sites: Ba +2.51, In1 +3.56, In2 +19.6.", "At another element's site that isn't called unsure, a coarser mesh of k-points may change the gradient by up to a quarter, or by 0.04 × 10²¹ V/m² where it is small."]}, "run_times": {"this_property": ["r²SCAN single point with electric field gradients (7 atoms, 2,268 k-points, 800 eV cutoff): 35 s on 16 vCPUs (AMD EPYC).", "r²SCAN single point with electric field gradients (7 atoms, 1,000 k-points, 800 eV cutoff): 62 s on 4 vCPUs (Intel Xeon).", "Together these used 13 vCPU-minutes."]}}